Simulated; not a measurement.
{"fragment": "CH2OH", "formula": "CH3O", "covered_by": "CH2CHCH2*, 3 in the cell, or 3.0 a nm²", "face": "Rh(111)", "about": "Part of a network of reactions for the thermal atomic layer deposition of Rh on itself. The slab was cut from the crystal at rev-vdW-DF2's lattice (a = 3.811 Å), and is 6.6 Å thick, with its lowest 50% of atoms held. In rev-vdW-DF2's tests of this slab with Cl, CO and an adatom, a finer k-mesh than the energies' moved an energy of adsorption by up to 0.01 eV (0.6%), a wider cell (where the site was the same) by 0.04 eV (2.1%), and more held layers by 0.06 eV (3.0%), where the percentages are of those energies' mean size. The clean slab has no moment in rev-vdW-DF2, but r²SCAN+rVV10 has a magnetic state that is 3 meV an atom lower, which isn't used.", "method": "Plane-wave PAW DFT in our DFT code. rev-vdW-DF2 made the structures and vibrations, from starts that learned potentials proposed, and r²SCAN+rVV10, optB88-vdW and RPBE are single points on those structures. optB88-vdW is close kin to rev-vdW-DF2, so their agreement shows little. RPBE has no dispersion, so it binds large fragments too weakly, to the slab and to each other. A star marks what is adsorbed. Energies are electronic, with no zero-point energy unless they say so. PET-MAD ran with D3 dispersion. The slab is Rh64, with its lowest 32 atoms held, in a cell of 1.01 nm² by 22.5 Å, with a dipole correction. Its k-mesh is 2×2 shifted for structures and 3×3 shifted for energies, which are extrapolated from a Gaussian smearing of 0.2 eV. Each energy had a search for lower electronic states. rev-vdW-DF2's also tested for a magnet, and the other methods have spin only where it found one. In a bond or a structure the slab's atoms are marked (s) and the layer's (l), and z is from the slab's highest atom under the layer alone. Atoms count as bonded within 1.22 times the sum of their covalent radii plus 0.1 Å, and hollows of different stacking aren't told apart. Wavenumbers are with the slab held still, so by the reduced mass the stretch of a bond to one of its atoms is too low, by up to about half where that atom is much the lighter. The layer is held still too, so the stretch of a heavy atom's bond to one of its light atoms can be several times too low. The layer's copies are spectators, and whatever the equation names is added to them. Every structure has that same count, which stay whole on the slab but are arranged anew, and its energy is taken against the layer alone, as its own search arranged it, which needn't be the lowest way. What is added can squeeze the spectators into the rest of a small cell, which can cost more than on a wide face at this coverage. Only a metal atom that is added, bare or in a complex, may bond to spectators, and not if one of its ligands is their like. Any other bond to one counts as another species, and so as another step. Whether such a layer would form, or last at a process's temperature, isn't tested here.", "the_layer_alone_in_rev-vdW-DF2": {"copies_by_their_bonds": {"C to 1 Rh (×3)": 3}}, "known_errors": ["Against 9 binding energies of H, O and small molecules on Ru, Rh and Ir, derived from measurements, the mean absolute error was 0.33 eV (29% of the mean size) in rev-vdW-DF2, 0.49 (43%) in r²SCAN+rVV10, 0.33 (29%) in optB88-vdW and 0.29 (25%) in RPBE. In rev-vdW-DF2, all of them were too strong. RPBE's error is mostly that of NH₃ and two alkanes, which it binds too weakly or not at all. In rev-vdW-DF2, 7 differences between them of over 0.2 eV (0.61 on average) were 25% off, and 100% had the right sign. So rev-vdW-DF2 missed our pass mark (0.2 eV and 25%, with differences under 50% off and 85% right in sign). Trends between faces are barely tested. No measured case had a halogen, a precursor or a large ligand, or was on Mo or a compound.", "That check is of clean faces. Among spectators only two values were checked, water's binding among O on Ru and CO's barrier to burning among O on Rh (with 0.44 of a layer, against the measured 0.5), and the mean absolute error was 0.18 eV (20% of the mean size) in rev-vdW-DF2, 0.33 (37%) in r²SCAN+rVV10, 0.18 (21%) in optB88-vdW and 0.27 (30%) in RPBE. These are too few for a pass.", "A lower arrangement may exist. A fragment that is no step's reactant has seldom had such a start.", "Of 161 random states and tops on covered faces, a search twice as long from another seed found one lower by over 0.1 eV for 29 (18%), by 1.12 eV at most, and only a higher one for 25. It found one for 1 of the 2 that had none.", "In 14 random cases with no spin in the narrower cells, VASP's r²SCAN+rVV10 gave the saddles' heights over their two ends within 0.008 eV of this program's on average (1.0% of their mean size), and 0.04 eV at worst."], "search": "The learned potential PET-MAD relaxed 72 starts, and then 32 changes to the lowest. Some were set aside, as a spectator broke up (8 starts); it bonded to a spectator (4 starts). Another learned potential relaxed the lowest again. DFT relaxed 5 of the proposed structures.", "reaction": "CH4(g) + H2O(g) → CH2OH* + 1.5 H2(g)", "its_energy_eV": {"covered": {"rev-vdW-DF2": 1.12, "r²SCAN+rVV10": 1.06, "optB88-vdW": 1.09, "RPBE": 2.28, "range": "1.22 eV, 88% of their mean size (0.06 eV without RPBE)", "signs": "agree"}, "clean": {"rev-vdW-DF2": 0.9, "r²SCAN+rVV10": 0.87, "optB88-vdW": 0.87, "RPBE": 1.75}}, "rise_from_the_clean_face_eV": {"rev-vdW-DF2": 0.22, "r²SCAN+rVV10": 0.19, "optB88-vdW": 0.21, "RPBE": 0.54, "range": "0.35 eV, 121% of their mean size (0.03 eV without RPBE)", "signs": "agree"}, "in_rev-vdW-DF2": {"bonded": "C to 1 Rh; O to 1 Rh", "bonded_on_the_clean_face": "C to 1 Rh; O to 1 Rh", "bonds_to_the_slab_Å": {"C1–Rh(s)": [2.06], "O4–Rh(s)": [2.27]}, "own_bonds_Å": {"C1–H2": 1.1, "C1–H3": 1.1, "C1–O4": 1.46, "O4–H5": 0.98}, "bader_charge_e": -0.14, "bader_charges_e": {"C1": 0.29, "H2": 0.01, "H3": 0.01, "O4": -1.01, "H5": 0.56}, "work_function_eV": {"the_layer_alone": 4.13, "with_it": 4.09}, "wavenumbers_cm-1": "114 139 163 278 491 511 633 835 1053 1125 1282 1386 2908 2986 3492", "to_the_nearest_spectators_Å": ["H3–H(l) 2.23", "H3–H(l) 2.41", "H5–C(l) 2.49"], "structure_Å": "C1 0.00 0.00 1.89; H2 0.96 -0.34 2.30; H3 -0.41 0.84 2.48; O4 -0.89 -1.15 2.02; H5 -1.81 -0.81 2.03; Rh(s) 0.25 0.56 -0.08; Rh(s) -1.05 -1.75 -0.17; H(l) 0.35 2.94 2.44; H(l) -2.44 2.12 2.29; C(l) -4.14 -1.69 1.98"}, "run_times": ["a search for a fragment's layers with the learned potential PET-MAD (136 atoms): 3,012 s on 16 vCPUs (AMD EPYC).", "anneals by molecular dynamics, and relaxations with a learned potential, and not DFT (88 atoms): 107 s on one shared H100.", "relaxations with a learned potential, and not DFT, 2 runs (88 to 93 atoms): 1 to 2 s each on one shared H100.", "rev-vdW-DF2 relaxation of a slab in our DFT code, 10 runs (88 to 93 atoms): 77 to 226 s each on 16 vCPUs (AMD EPYC, Intel Xeon).", "rev-vdW-DF2 single point on a slab in our DFT code, with a search for lower electronic states, 5 runs (88 to 93 atoms): 24 to 1,058 s each on 16 vCPUs (AMD EPYC, Intel Xeon).", "a search for a fragment's poses with the learned potential PET-MAD (69 atoms): 173 s on 16 vCPUs (AMD EPYC).", "a search for a fragment's poses among spectators with the learned potential PET-MAD (93 atoms): 533 s on 16 vCPUs (Intel Xeon).", "r²SCAN+rVV10 single point on a slab in our DFT code, with a search for lower electronic states, 2 runs (88 to 93 atoms): 127 to 263 s each on 16 vCPUs (AMD EPYC, Intel Xeon).", "optB88-vdW single point on a slab in our DFT code, with a search for lower electronic states, 2 runs (88 to 93 atoms): 74 to 207 s each on 16 vCPUs (AMD EPYC, Intel Xeon).", "RPBE single point on a slab in our DFT code, with a search for lower electronic states, 2 runs (88 to 93 atoms): 41 to 50 s each on 16 vCPUs (AMD EPYC).", "rev-vdW-DF2 force constants of an adsorbate by finite differences in our DFT code (93 atoms): 475 s on 16 vCPUs (AMD EPYC)."]}